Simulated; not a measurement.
{"material": "amorphous Fe₅₆Nb₁₆Si₁₆Ta₁₂", "nominal_atomic_percent": {"Fe": 56.0, "Nb": 16.0, "Si": 16.0, "Ta": 12.0}, "how_its_cells_were_made": "The learned potential PET-OMat-S 1.0 cooled 4 melts of about 100 atoms (starting temperature 2100 to 2300 K) at 23 to 25 K/ps, with its pressure corrected to DFT's, to 45% of their starting temperature, and then to 300 K in a few ps. VASP, in r²SCAN at one k-point, with collinear spin from a ferromagnetic start, then relaxed each glass's atoms and volume at 0 K. So fast a quench leaves more disorder than a real glass has, and the composition may really crystallise or unmix.", "cell": "Number 2 of 4. One cell's values scatter about the glass's.", "atoms_in_the_cell": {"Fe": 56, "Nb": 16, "Si": 16, "Ta": 12}, "structure": {"method": "A learned potential's quench, relaxed in r²SCAN by VASP.", "cubic_cell_side_angstrom": 11.062, "positions_angstrom": {"Fe": [[3.2, 9.93, 4.68], [10.76, 3.9, 7.21], [10.61, 4.86, 4.67], [6.2, 4.84, 6.78], [7.18, 4.84, 9.05], [5.34, 1.4, 10.19], [9.52, 7.02, 5.08], [2.7, 8.53, 10.93], [8.15, 3.03, 7.43], [9.98, 7.19, 1.11], [10.61, 0.31, 0.72], [1.95, 4.63, 7.8], [10.03, 0.56, 3.88], [2.61, 4.33, 2.55], [2.89, 0.64, 3.21], [5.73, 3.11, 8.49], [0.62, 3.64, 9.42], [0.6, 9.02, 1.05], [7.64, 8.05, 0.84], [3.7, 2.73, 3.96], [0.01, 4.92, 2.23], [1.53, 6.62, 1.22], [10.77, 10.72, 6.82], [10.82, 5.43, 10.85], [2.02, 5.86, 9.88], [1.91, 10.98, 0.99], [7.58, 10.38, 4.13], [8.43, 0.43, 6.25], [9.69, 9.13, 10.63], [1.74, 5.82, 3.99], [5.62, 10.06, 10.7], [4.89, 4.14, 2.07], [7.68, 2.66, 10.19], [2.84, 7.68, 4.88], [0.6, 6.54, 6.15], [5.79, 3.97, 10.94], [4.69, 7.97, 9.68], [7.78, 1.65, 4.21], [2.74, 10.35, 7.08], [5.01, 8.12, 1.11], [0.07, 5.98, 8.47], [6.97, 9.02, 9.0], [8.36, 5.2, 0.35], [4.3, 1.2, 7.88], [10.56, 8.24, 7.52], [9.64, 3.17, 3.24], [9.99, 9.5, 4.87], [4.26, 10.6, 1.53], [5.25, 0.54, 3.65], [7.64, 3.67, 1.96], [8.95, 5.92, 2.84], [8.73, 1.17, 2.02], [1.2, 0.51, 5.13], [2.74, 8.91, 2.41], [1.58, 3.94, 0.51], [6.91, 6.61, 5.25]], "Nb": [[1.56, 1.7, 7.7], [4.83, 7.88, 6.6], [7.94, 4.35, 4.74], [4.67, 5.13, 4.68], [0.59, 10.25, 9.42], [3.2, 0.08, 9.92], [8.86, 7.04, 9.51], [6.25, 1.59, 1.42], [8.92, 5.68, 7.0], [5.96, 2.3, 6.0], [5.35, 8.56, 3.84], [6.37, 6.05, 2.34], [0.26, 7.67, 3.46], [0.79, 2.13, 2.63], [10.24, 2.17, 5.68], [8.1, 10.97, 10.88]], "Si": [[3.46, 1.13, 5.65], [6.74, 6.87, 7.94], [1.15, 1.66, 10.54], [0.82, 10.37, 3.07], [6.6, 10.01, 1.93], [3.7, 6.68, 2.78], [4.81, 9.91, 8.33], [1.14, 9.03, 5.82], [6.0, 3.03, 3.6], [6.33, 6.44, 10.62], [3.83, 3.48, 6.94], [9.1, 10.07, 8.45], [9.41, 4.26, 9.25], [0.45, 7.68, 10.12], [7.92, 8.0, 3.66], [2.94, 5.99, 6.37]], "Ta": [[6.93, 0.67, 8.35], [9.36, 9.62, 2.2], [3.89, 5.66, 0.38], [9.97, 2.92, 0.45], [9.9, 1.56, 8.8], [2.29, 7.97, 8.19], [3.29, 3.18, 9.61], [7.89, 8.76, 6.41], [1.72, 3.6, 5.32], [5.65, 10.58, 6.0], [3.44, 2.17, 1.16], [4.48, 5.6, 8.59]]}}, "density": {"method": "The volume that VASP's r²SCAN gave after the learned potential's quench.", "known_error": "Against 31 measured amorphous metals it was 3% high on average, and its root-mean-square error in a change was 9%.", "g_per_cm3": 8.87}}